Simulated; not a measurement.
{"formula": "K2PaOsO6", "space_group": "Fm-3m", "property": "altermagnetism and spin splitting", "method": {"name": "r²SCAN", "program": "dft", "known_error": "Its classing of a given order agreed with a second analysis for all 137 antiferromagnets in our tests, so it is as sure as the calculated order and structure."}, "notes": ["These values belong to the calculated collinear order, which may well not be the real one, and another order would have others.", "The values leave out spin–orbit coupling.", "The remaining notes are on the crystal's structure and ground state.", "Few compounds of Pa have been made, so a missing competing phase is likelier than usual.", "The magnetic orders were compared without spin–orbit coupling, which is strong on Os, and can change which is lowest.", "r²SCAN can choose the wrong magnetic order, or give one to a crystal that really has none."], "caution": "The crystal's structure or ground state is in some doubt; see the notes after the results.", "structure": {"cell": {"a": 8.259}, "sites": [["K", "8c", 0.25, 0.25, 0.25], ["Pa", "4a", 0, 0, 0], ["Os", "4b", 0.5, 0.5, 0.5], ["O", "24e", 0.2628, 0, 0]], "relaxed_in": "r²SCAN", "starting_structure": "a calculated one from the Alexandria database"}, "values": {"is_altermagnet": false, "largest_spin_moment_within_a_sphere_μB": 1.3}, "ground_state": {"method": "r²SCAN", "program": "dft", "energy_above_hull_meV_per_atom": 0, "magnetic_order": "antiferromagnetic"}, "notes_on_the_results": {"notes": ["In the calculated order, spins are opposed in 2/3 of the Os–Os pairs at 5.84 Å and in none at 8.26 Å. The real crystal's pattern can be another.", "It isn't an altermagnet, since a translation takes one spin's atoms to the other's, which makes the two spins' bands the same at every k-point. None of the orders that were searched is one.", "The remaining notes are on the crystal's structure and ground state.", "Without a U, the gap in r²SCAN of a compound with moments on an open d shell can be several times too narrow."]}}